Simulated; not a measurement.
{"series": "Loss of I from BIZ2 as a radical, in the gas", "what_changes": "the ligand Z, which stays", "about": "These values are gathered from the members' own records, and the series may have further members that aren't given here. A pair of members is compared in the methods that have both. The methods disagree on it if two put it in opposite orders, each by more than any stated margin, and it's otherwise too close to tell if one is within that margin. Signs are counted likewise. A percentage is null where the mean size is within the margin. Agreement between methods doesn't show that they're right.", "quantities": [{"quantity": "the reaction's enthalpy at 298 K, in kJ/mol", "methods_and_checks": ["Single points, in Gaussian bases, on PBE0-D3(BJ) structures, with shared vibrational and spin–orbit terms. CCSD(T) is in a triple-zeta basis, with MP2's correction to quadruple zeta. A member may never have been made. The check that follows covers only the members that are marked as within it. On 36 measured main-group bond enthalpies (nearly all to H, halogens or alkyls, and none of them to Ga or In), ωB97M-V is off by a mean of 10 kJ/mol (3.1%), and passes the marks that were set beforehand."], "members": [{"member": "BH2I (Z = H)", "ωB97M-V": 355.2, "PBE0-D3(BJ)": 359.5, "r²SCAN-D4": 351.0, "ωB97M(2)": 362.0, "CCSD(T)": 359.8}, {"member": "BMe2I (Z = Me)", "ωB97M-V": 352.3, "PBE0-D3(BJ)": 352.3, "r²SCAN-D4": 342.6, "ωB97M(2)": 361.3, "CCSD(T)": 359.5}, {"member": "BCl2I (Z = Cl)", "ωB97M-V": 327.2, "PBE0-D3(BJ)": 326.4, "r²SCAN-D4": 315.0, "ωB97M(2)": 334.8, "CCSD(T)": 330.1}], "agreement": {"margin": 4.0, "all methods": {"on_each_member's_sign": {"agree": 3, "disagree": 0}, "on_each_pair's_order": {"agree": 2, "disagree": 0, "too_close_to_tell": 1}}, "PBE0-D3(BJ) against ωB97M-V": {"on_each_member's_sign": {"agree": 3, "disagree": 0}, "on_each_pair's_order": {"agree": 2, "disagree": 0, "too_close_to_tell": 1}, "mean_difference": 1.17, "mean_absolute_difference_as_percent_of_the_mean_size": 0.5, "mean_absolute_difference_in_changes_between_members_as_percent_of_their_mean_size": 18.2}, "r²SCAN-D4 against ωB97M-V": {"on_each_member's_sign": {"agree": 3, "disagree": 0}, "on_each_pair's_order": {"agree": 2, "disagree": 0, "too_close_to_tell": 1}, "mean_difference": -8.7, "mean_absolute_difference_as_percent_of_the_mean_size": 2.5, "mean_absolute_difference_in_changes_between_members_as_percent_of_their_mean_size": 28.6}, "ωB97M(2) against ωB97M-V": {"on_each_member's_sign": {"agree": 3, "disagree": 0}, "on_each_pair's_order": {"agree": 2, "disagree": 0, "too_close_to_tell": 1}, "mean_difference": 7.8, "mean_absolute_difference_as_percent_of_the_mean_size": 2.3, "mean_absolute_difference_in_changes_between_members_as_percent_of_their_mean_size": 7.9}, "CCSD(T) against ωB97M-V": {"on_each_member's_sign": {"agree": 3, "disagree": 0}, "on_each_pair's_order": {"agree": 2, "disagree": 0, "too_close_to_tell": 1}, "mean_difference": 4.9, "mean_absolute_difference_as_percent_of_the_mean_size": 1.4, "mean_absolute_difference_in_changes_between_members_as_percent_of_their_mean_size": 15.4}}}, {"quantity": "the length of the bond that breaks, in Å", "methods_and_checks": ["Relaxed in PBE0-D3(BJ), in the DFT code. On 33 measured gas-phase bond lengths, PBE0-D3(BJ) is off by a mean of 0.009 Å (0.5%), and passes the marks that were set beforehand."], "members": [{"member": "BH2I (Z = H)", "PBE0-D3(BJ)": 2.1}, {"member": "BMe2I (Z = Me)", "PBE0-D3(BJ)": 2.156}, {"member": "BCl2I (Z = Cl)", "PBE0-D3(BJ)": 2.118}]}]}